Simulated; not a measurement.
{"material": "amorphous Al₄₉P₃₀B₂₁ oxide", "family": "silicate glasses and oxynitrides", "design": {"base": "Al", "second": "P", "second_percent": 30, "third": "B", "third_percent": 21, "fourth": null, "fourth_percent": 0, "nitrogen": 0}, "nominal_atomic_percent": {"Al": 17.5, "B": 7.5, "O": 64.29, "P": 10.71}, "method": "One cell of this glass, which learned potentials quenched from the melt and DFT then relaxed. One cell's values scatter about the glass's. Springs kept the hot anions from pairing. So fast a quench leaves more disorder than a real glass has, and the composition may really crystallise or unmix. VASP then calculated the cells in r²SCAN+rVV10 at one k-point, without spin. A learned potential proposes how the ions follow a strain or a field, and directions in which it slides are pinned. That can leave one cell's modulus a fifth too high. The moduli are Voigt's averages, an upper bound. Neighbours are counted within 1.32 times the cation's usual distance to its three nearest anions, and their means are over the cations. The mean bond length averages each kind of bond's median. The formation energy is from the elements' crystals and molecules, with no correction. The electrons' responses are plain r²SCAN's. The spectrum is of independent electrons on a finer mesh, with the empty bands raised by HSE06's shift. Tauc's line is fitted where α is 30,000 to 200,000 per cm, and no gap is given where it ends well below the cells' lowest transitions. The index is at 633 nm, from ε∞ in a finite field, with that spectrum's dispersion.", "check_against_measurements": {"summary": "Against measurements on dense films and bulk glasses of oxides and oxynitrides, this method's mean error, and its root-mean-square error in a change, were: density 1% low and 5% (45 cases); Young's modulus 18% low and 21% (29 cases); index 1% high and 3% (34 cases); dielectric constant κ 3% low and 37% (76 cases); Tauc gap 13% low and 23% (31 cases, and 1 with no value). Over amorphous materials of all sorts, they were 1% high and 2% for 50 bond lengths, and 1% high and 13% for 53 coordination numbers. No formation energy or thermal conductivity was compared.", "properties": {"density": {"bar": "met", "least_change_taken_as_resolved": "12%"}, "Young's modulus": {"bar": "missed, with an error in a change of 21% (23% among films), against a bar of 11% and 64% for predicting no change", "least_change_taken_as_resolved": "26%"}, "refractive index": {"bar": "missed, with an error in a change of 4.1% among films, against a bar of 3.5% and 19% for predicting no change", "least_change_taken_as_resolved": "7%"}, "dielectric constant κ": {"bar": "missed, with an error in a change of 37% (45% among films), against a bar of 15% and 90% for predicting no change", "least_change_taken_as_resolved": "57%"}, "Tauc gap": {"bar": "missed, with an error in a change of 23%, against a bar of 9% and 39% for predicting no change", "least_change_taken_as_resolved": "26%"}, "mean bond length": {"bar": "missed, with an error in a change of 2.7% among films, against a bar of 2% and 22% for predicting no change", "least_change_taken_as_resolved": "4%"}, "mean coordination number": {"bar": "missed, with an error in a change of 13% (15% among films), against a bar of 10% and 69% for predicting no change", "least_change_taken_as_resolved": "17%"}}}, "atoms_in_the_cell": {"Al": 18, "B": 7, "O": 65, "P": 11}, "density_g_per_cm3": 2.462, "youngs_modulus_gpa": 68.511, "mean_coordination": 3.889, "mean_bond_length_angstrom": 1.636, "formation_energy_ev_per_atom": -2.816, "static_dielectric_constant": 4.597, "refractive_index": 1.519, "tauc_gap_ev": 7.289, "bulk_modulus_gpa": 45.691, "shear_modulus_gpa": 27.403, "electronic_dielectric_constant": 2.281, "hse06_gap_between_levels_at_gamma_ev": 5.986, "failures": [], "structure_from_the_learned_potential": {"cubic_cell_side_angstrom": 10.915, "positions_angstrom": {"Al": [[9.152, 8.252, 10.745], [5.029, 5.699, 10.888], [1.864, 0.237, 10.333], [7.232, 6.556, 6.43], [5.699, 3.379, 1.91], [2.478, 2.076, 5.834], [1.704, 3.447, 2.825], [0.9, 8.34, 9.357], [9.892, 1.121, 4.673], [8.885, 3.002, 9.423], [0.489, 1.553, 8.087], [5.797, 10.714, 8.75], [1.315, 7.618, 4.646], [0.127, 4.494, 7.717], [0.78, 8.069, 1.543], [3.596, 2.2, 8.693], [5.057, 2.078, 6.458], [4.316, 10.811, 4.201]], "B": [[3.538, 7.889, 1.719], [4.086, 5.625, 2.746], [3.101, 6.722, 6.466], [1.312, 5.599, 2.699], [7.677, 8.803, 1.939], [0.389, 3.368, 5.109], [0.741, 9.972, 3.553]], "O": [[7.681, 9.184, 3.274], [7.168, 2.809, 9.014], [6.729, 1.462, 6.159], [10.209, 6.012, 7.693], [4.827, 1.114, 8.011], [4.715, 5.216, 3.992], [3.952, 1.234, 5.262], [9.146, 1.644, 10.514], [10.911, 7.525, 5.781], [0.925, 6.883, 2.998], [1.603, 4.535, 8.739], [2.403, 7.709, 1.048], [1.05, 1.425, 6.501], [4.748, 2.94, 9.877], [5.522, 3.655, 5.722], [4.811, 4.923, 1.575], [6.188, 0.853, 10.2], [3.439, 2.887, 7.084], [0.293, 9.476, 2.356], [9.092, 10.015, 10.527], [0.513, 4.27, 6.074], [2.073, 2.164, 1.78], [6.546, 5.294, 10.193], [1.91, 9.663, 9.557], [4.521, 9.296, 5.031], [6.67, 2.945, 0.55], [5.798, 7.502, 6.189], [7.478, 10.789, 7.97], [7.344, 5.646, 7.92], [8.892, 4.743, 9.74], [5.977, 0.112, 3.574], [3.349, 5.713, 7.401], [2.486, 6.529, 5.322], [3.489, 8.0, 6.881], [7.049, 5.481, 5.042], [0.45, 4.603, 2.47], [7.416, 10.116, 5.484], [1.671, 9.241, 4.275], [10.412, 0.315, 8.815], [0.293, 0.412, 0.231], [5.27, 9.607, 7.42], [4.28, 9.077, 1.429], [6.552, 3.662, 3.398], [3.299, 0.581, 0.398], [9.153, 0.78, 6.296], [1.871, 6.977, 8.923], [2.653, 5.072, 2.72], [4.107, 7.028, 2.596], [8.224, 7.16, 9.722], [5.242, 9.508, 9.985], [10.213, 2.815, 4.586], [0.254, 0.204, 4.053], [10.88, 7.901, 10.865], [5.475, 7.354, 0.219], [8.623, 7.608, 6.607], [1.706, 3.012, 4.505], [10.311, 2.996, 8.342], [8.42, 0.659, 3.69], [8.586, 7.986, 1.462], [6.701, 9.376, 1.107], [4.526, 2.108, 2.044], [3.622, 5.468, 9.889], [3.215, 0.192, 2.869], [1.988, 1.594, 9.156], [10.516, 8.409, 8.114]], "P": [[7.762, 5.731, 9.391], [7.355, 10.544, 3.953], [10.076, 7.398, 7.043], [9.942, 0.349, 10.283], [7.712, 0.388, 6.575], [4.816, 8.651, 6.383], [6.184, 2.36, 10.119], [5.417, 8.855, 0.397], [3.304, 1.238, 1.766], [2.613, 5.681, 8.78], [5.978, 4.497, 4.559]]}}, "structure_relaxed_by_dft": {"cubic_cell_side_angstrom": 10.941, "positions_angstrom": {"Al": [[9.183, 8.272, 10.775], [5.036, 5.706, 10.901], [1.871, 0.236, 10.362], [7.26, 6.58, 6.44], [5.704, 3.387, 1.907], [2.49, 2.088, 5.857], [1.717, 3.465, 2.853], [0.909, 8.355, 9.376], [9.895, 1.109, 4.678], [8.911, 3.012, 9.451], [0.502, 1.559, 8.118], [5.803, 10.739, 8.767], [1.323, 7.632, 4.649], [0.123, 4.504, 7.75], [0.79, 8.09, 1.532], [3.607, 2.2, 8.714], [5.068, 2.09, 6.476], [4.323, 10.839, 4.222]], "B": [[3.548, 7.912, 1.719], [4.099, 5.642, 2.751], [3.106, 6.723, 6.463], [1.316, 5.617, 2.709], [7.7, 8.814, 1.939], [0.378, 3.359, 5.139], [0.742, 9.992, 3.556]], "O": [[7.684, 9.218, 3.274], [7.193, 2.819, 9.044], [6.736, 1.47, 6.188], [10.25, 6.029, 7.705], [4.838, 1.119, 8.03], [4.733, 5.243, 4.0], [3.959, 1.236, 5.288], [9.165, 1.639, 10.529], [0.029, 7.544, 5.806], [0.934, 6.907, 2.995], [1.596, 4.562, 8.769], [2.413, 7.744, 1.043], [1.068, 1.433, 6.533], [4.767, 2.936, 9.89], [5.516, 3.652, 5.711], [4.819, 4.937, 1.569], [6.211, 0.857, 10.212], [3.451, 2.897, 7.109], [0.316, 9.506, 2.341], [9.134, 10.035, 10.548], [0.487, 4.263, 6.104], [2.082, 2.17, 1.818], [6.563, 5.317, 10.217], [1.904, 9.691, 9.58], [4.54, 9.332, 5.06], [6.672, 2.947, 0.546], [5.844, 7.556, 6.219], [7.478, 10.793, 7.97], [7.363, 5.688, 7.945], [8.903, 4.757, 9.752], [5.978, 0.11, 3.585], [3.335, 5.719, 7.414], [2.493, 6.535, 5.315], [3.517, 7.995, 6.879], [7.049, 5.486, 5.07], [0.456, 4.614, 2.488], [7.406, 10.152, 5.49], [1.682, 9.257, 4.274], [10.434, 0.325, 8.83], [0.293, 0.419, 0.22], [5.242, 9.635, 7.452], [4.303, 9.102, 1.429], [6.548, 3.679, 3.399], [3.287, 0.588, 0.419], [9.15, 0.776, 6.299], [1.894, 7.0, 8.951], [2.664, 5.082, 2.731], [4.112, 7.047, 2.597], [8.251, 7.173, 9.764], [5.262, 9.541, 10.014], [10.238, 2.797, 4.6], [0.23, 0.182, 4.073], [10.914, 7.916, 10.882], [5.442, 7.371, 0.195], [8.67, 7.613, 6.606], [1.711, 3.019, 4.533], [10.347, 3.0, 8.381], [8.427, 0.649, 3.699], [8.631, 8.01, 1.475], [6.719, 9.356, 1.09], [4.531, 2.115, 2.04], [3.635, 5.471, 9.891], [3.233, 0.198, 2.885], [2.0, 1.594, 9.186], [10.555, 8.416, 8.131]], "P": [[7.777, 5.753, 9.415], [7.356, 10.568, 3.958], [10.119, 7.412, 7.053], [9.969, 0.35, 10.298], [7.713, 0.387, 6.585], [4.833, 8.675, 6.404], [6.203, 2.362, 10.14], [5.424, 8.868, 0.388], [3.308, 1.246, 1.785], [2.617, 5.698, 8.797], [5.985, 4.509, 4.567]]}}, "run_times": ["melt and quench on the learned potential PET-MAD-S 1.6, 6 runs (100 to 101 atoms): 3,226 to 7,491 s each on 4 vCPUs (AMD EPYC, Intel Xeon).", "r²SCAN+rVV10 relaxation in VASP, 6 runs (100 to 101 atoms): 190 to 438 s each on 16 vCPUs (AMD EPYC, Intel Xeon).", "r²SCAN response to a field in VASP, 4 runs (100 to 101 atoms): 837 to 1,371 s each on 16 vCPUs (AMD EPYC, Intel Xeon).", "r²SCAN response to a field in VASP (again, by damped steps, as the Born charges had missed their sum rule), 2 runs (100 to 101 atoms): 1,924 to 2,283 s each on 16 vCPUs (AMD EPYC).", "r²SCAN+rVV10 force constants in VASP, 4 runs (100 to 101 atoms): 411 to 733 s each on 16 vCPUs (AMD EPYC, Intel Xeon).", "r²SCAN+rVV10 elastic constants in VASP, 6 runs (100 to 101 atoms): 605 to 876 s each on 16 vCPUs (AMD EPYC, Intel Xeon).", "HSE06 levels in VASP, 4 runs (100 to 101 atoms): 90 to 136 s each on 16 vCPUs (AMD EPYC, Intel Xeon).", "r²SCAN optical spectrum in VASP, 4 runs (100 to 101 atoms): 399 to 615 s each on 16 vCPUs (AMD EPYC, Intel Xeon)."]}